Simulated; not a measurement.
{"formula": "AgBi3Se5", "space_group": "C2/m", "property": "spin–orbit splittings at the band edges", "method": {"name": "r²SCAN with spin–orbit coupling", "program": "dft", "known_error": "In our tests on 11 semiconductors with no atom heavier than tellurium, r²SCAN's split-off energies were typically 5% under the measured ones (in Carrier and Wei, arXiv:cond-mat/0403409), while its gaps are usually too narrow, and its spin splittings have had only one test against measurement (Sakano et al., arXiv:1205.3005)."}, "notes": ["The bands, and so the gap, were made self-consistent with spin–orbit coupling, with no atom moved.", "The crystal has an inversion, which with time reversal keeps every level twofold, so no band's spins are split.", "The ground state's gap with the coupling is from another run, whose band edges were sought in another way.", "Coordinates of k are in the reciprocal axes of the conventional cell.", "The remaining notes are on the crystal's structure and ground state.", "The ground state's band edges weren't searched for again with spin–orbit coupling, so its gap with that may be too wide. The ground state's two gaps alone don't show whether spin–orbit coupling has inverted the bands.", "r²SCAN+rVV10 puts Cu's and Ag's filled d levels too high, so such a compound's gap is typically 0.6 to 1.1 eV too narrow, and can close.", "With spin–orbit coupling a gap in r²SCAN+rVV10 is usually too narrow, unless the bands are inverted, so it needn't be nearer the real one than the gap without."], "caution": "Some of these results are doubtful; see the notes after them.", "values": {"r²SCAN_gap_without_the_coupling_eV": 0.5, "r²SCAN_gap_with_the_coupling_eV": 0.13, "valence_top_at": "near k = (0.92, 0, 0.25)", "conduction_bottom_at": "zone-boundary point k = (1, 0, −0.5)", "valence_spin_splitting_meV": 0, "valence_spin_splitting_coefficient_α_eV_Å": 0, "conduction_spin_splitting_meV": 0, "conduction_spin_splitting_coefficient_α_eV_Å": 0}, "structure": {"cell": {"a": 13.796, "b": 4.157, "c": 17.242, "beta": 94.49}, "sites": [["Ag", "2a", 0, 0, 0], ["Ag", "2d", 0, 0.5, 0.5], ["Bi", "4i", 0.0262, 0, 0.2835], ["Bi", "4i", 0.2407, 0, 0.6082], ["Bi", "4i", 0.2788, 0, 0.107], ["Se", "4i", 0.0738, 0, 0.8627], ["Se", "4i", 0.1359, 0, 0.4463], ["Se", "4i", 0.3408, 0, 0.7587], ["Se", "4i", 0.354, 0, 0.9651], ["Se", "4i", 0.4063, 0, 0.3569]], "relaxed_in": "r²SCAN+rVV10", "starting_structure": "a guess, made by putting other elements into another crystal's structure, and relaxing or resizing it with learned potentials"}, "ground_state": {"method": "r²SCAN+rVV10", "program": "dft", "energy_above_hull_meV_per_atom": 4, "magnetic_order": "none"}, "notes_on_the_results": {"notes": ["In so narrow a gap the coupling may have inverted the bands, which this calculation doesn't check.", "Without the coupling, neither edge is a threefold level that lies clear of the other bands, so no split-off energy is given."]}, "run_times": {"this_property": ["r²SCAN single point (18 atoms, 24 k-points): 15 s on 4 vCPUs (AMD EPYC).", "r²SCAN single point (18 atoms, 90 k-points): 17 s on 16 vCPUs (Intel Xeon).", "r²SCAN single point with band energies, 2 runs (18 atoms, 48 k-points): 18 s (bands at 39 k-points) and 40 s (bands at 110 k-points) on 16 vCPUs (AMD EPYC).", "r²SCAN+SOC single point with band energies (18 atoms, 40 k-points, with a search for the band edges over many further k-points): 36 s on 16 vCPUs (AMD EPYC).", "Together these used 31 vCPU-minutes."]}}